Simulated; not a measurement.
{"formula": "C8H4O8Pb2", "space_group": "P-1", "property": "spin–orbit splittings at the band edges", "method": {"name": "r²SCAN with spin–orbit coupling", "program": "dft", "known_error": "In our tests on 11 semiconductors with no atom heavier than tellurium, r²SCAN's split-off energies were typically 5% under the measured ones (in Carrier and Wei, arXiv:cond-mat/0403409), while its gaps are usually too narrow, and its spin splittings have had only one test against measurement (Sakano et al., arXiv:1205.3005)."}, "notes": ["The bands, and so the gap, were made self-consistent with spin–orbit coupling, with no atom moved.", "The crystal has an inversion, which with time reversal keeps every level twofold, so no band's spins are split.", "Coordinates of k are in the reciprocal axes of the conventional cell.", "The remaining notes are on the crystal's structure and ground state.", "The gap in r²SCAN+rVV10 is typically 20 to 30% too narrow, by our tests.", "With spin–orbit coupling a gap in r²SCAN+rVV10 is usually too narrow, so it needn't be nearer the real one than the gap without."], "values": {"r²SCAN_gap_without_the_coupling_eV": 4.07, "r²SCAN_gap_with_the_coupling_eV": 3.83, "valence_top_at": "Γ", "conduction_bottom_at": "zone-boundary point k = (0.5, 0.5, 0)", "valence_spin_splitting_meV": 0, "valence_spin_splitting_coefficient_α_eV_Å": 0, "conduction_spin_splitting_meV": 0, "conduction_spin_splitting_coefficient_α_eV_Å": 0}, "structure": {"cell": {"a": 7.847, "b": 8.142, "c": 8.697, "alpha": 72.39, "beta": 65.39, "gamma": 73.71}, "sites": [["Pb", "2i", 0.1039, 0.1926, 0.2864], ["Pb", "2i", 0.2957, 0.7093, 0.0774], ["H", "2i", 0.0477, 0.4045, 0.7293], ["H", "2i", 0.2058, 0.1512, 0.9099], ["H", "2i", 0.3881, 0.1648, 0.5205], ["H", "2i", 0.4752, 0.3883, 0.6229], ["C", "2i", 0.131, 0.0617, 0.6749], ["C", "2i", 0.1918, 0.3797, 0.6339], ["C", "2i", 0.2, 0.5039, 0.4632], ["C", "2i", 0.2649, 0.1813, 0.6389], ["C", "2i", 0.2811, 0.4824, 0.8494], ["C", "2i", 0.3268, 0.1746, 0.7876], ["C", "2i", 0.3333, 0.372, 0.7197], ["C", "2i", 0.5026, 0.9603, 0.1994], ["O", "2i", 0.0097, 0.026, 0.8231], ["O", "2i", 0.1242, 0.6628, 0.4623], ["O", "2i", 0.1486, -0.0038, 0.5512], ["O", "2i", 0.1564, 0.6169, 0.8545], ["O", "2i", 0.2833, 0.4437, 0.3272], ["O", "2i", 0.3644, 0.9191, 0.1894], ["O", "2i", 0.3695, 0.4272, 0.9557], ["O", "2i", 0.5031, 0.1139, 0.2025]], "relaxed_in": "r²SCAN+rVV10", "starting_structure": "a measured one from the Crystallography Open Database"}, "ground_state": {"method": "r²SCAN+rVV10", "program": "dft", "energy_above_hull_meV_per_atom": 159, "magnetic_order": "none"}, "notes_on_the_results": {"notes": ["Without the coupling, the valence edge at Γ has three levels within 187 meV. With it, the second pair of levels there lies 103 meV lower than the first, and the third 194 meV lower. The closest fit to one threefold level has a split-off energy of 47 meV. That doesn't count as a value, since unrelated levels can fit so small an energy by chance.", "Without the coupling, the conduction edge isn't a threefold level that lies clear of the other bands, so it gets no split-off energy."]}, "run_times": {"this_property": ["r²SCAN single point, 2 runs (44 atoms): 9 s (3×3×3 k-mesh) and 19 s (100 k-points) on 16 vCPUs (AMD EPYC).", "r²SCAN single point with band energies, 3 runs (44 atoms, 3×3×3 k-mesh): from 13 s (bands at 15 k-points) to 27 s (bands at 105 k-points) on 16 vCPUs (AMD EPYC), summing to 58 s.", "r²SCAN+SOC single point with band energies (44 atoms, 3×3×3 k-mesh, with a search for the band edges over many further k-points): 27 s on 16 vCPUs (AMD EPYC).", "Together these used 30 vCPU-minutes."]}}